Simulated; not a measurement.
{"formula": "RbAuI2Br6", "space_group": "P-1", "property": "Bader charges", "method": {"name": "r²SCAN+rVV10, with Bader's analysis of the density", "program": "our DFT code", "known_error": "In our tests on over 100 crystals, our DFT code's and VASP's mean charges of an element differed by 0.01 e in the median, and by about 0.3 e at most, in perchlorates, where our DFT code's match a calculation with all the electrons."}, "notes": ["Sites are numbered by element in the order of the structure's list, and are given only where an element's atoms differ by 0.05 e or more.", "A Bader charge is not an oxidation state: in a salt it's usually smaller, and in an alloy it also counts how the atoms share the space.", "Our own script averages the atoms' charges, and gives any maximum of the density on a bond between two like atoms of a non-metal or metalloid to those atoms.", "The values leave out spin–orbit coupling."], "caution": "The crystal's structure or ground state is in some doubt; see the notes after the results.", "values": {"mean_charges_e": {"Rb": 0.86, "Au": 0.54, "I": 0.19, "Br": -0.3}, "charges_of_unlike_sites_e": {"Br1": -0.18, "Br2": -0.33, "Br3": -0.38}, "mean_basin_volumes_Å3": {"Rb": 28.7, "Au": 23.6, "I": 43.3, "Br": 36.2}}, "structure": {"cell": {"a": 6.002, "b": 7.127, "c": 9.732, "alpha": 108.4, "beta": 95.73, "gamma": 106.96}, "sites": [["Rb", "1a", 0, 0, 0], ["Au", "1g", 0, 0.5, 0.5], ["I", "2i", 0.3038, 0.7316, 0.1666], ["Br", "2i", 0.207, 0.8201, 0.4559], ["Br", "2i", 0.2292, 0.3016, 0.3623], ["Br", "2i", 0.3795, 0.6906, 0.8997]], "relaxed_in": "r²SCAN+rVV10", "starting_structure": "a calculated one from the Alexandria database"}, "ground_state": {"method": "r²SCAN+rVV10", "program": "our DFT code", "energy_above_hull_meV_per_atom": 55, "magnetic_order": "none"}, "notes_on_the_results": {"notes": ["The basins leave out 4% of the cell, where the density is under 0.001 electrons per bohr³.", "The remaining notes are on the crystal's structure and ground state.", "In our tests on compounds of Rh, Ir, Pd, Pt or Au with oxygen or a halogen, so narrow a gap in r²SCAN+rVV10 was typically 45 to 65% narrower than HSE06's, which may itself be too wide."]}, "run_times": {"this_property": ["Our DFT code, r²SCAN+rVV10 single point with Bader charges (10 atoms, 120 k-points): 8 s on 16 vCPUs (AMD EPYC)."]}}